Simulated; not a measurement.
{"formula": "La4Cu3In", "space_group": "Pmm2", "property": "optical response and colour of a metal", "method": {"name": "r²SCAN", "program": "our DFT code", "known_error": "In our tests on 21 metals, its reflectance near 633 nm missed the measured one by 4 percentage points in the median, but by 19 to 28 in copper, TiN and AuAl₂, and in an earlier test by 38 in VN."}, "notes": ["The spectrum is that of independent particles, without local fields or spin–orbit coupling. The free electrons' damping isn't calculated, but taken as 0.1 eV. The transitions between bands are smeared by 0.1 eV, and their lifetimes, which would smooth peaks and dips, are left out.", "A reflectance is a flat surface's at normal incidence, and the colour is that of its mirror reflection in daylight. They and ε are means over polarisations. The film is free-standing and has that mean ε, and the sunlight is AM1.5G. The sphere is far smaller than the wavelength, and a value for a range is a mean over photon energy.", "r²SCAN puts the filled d bands of Cu too high, so any transitions from them begin too low, in a true metal by some tenths of an eV. r²SCAN misplaces the f levels of La, so the transitions from or to them are unreliable.", "The lowest plasmon is taken as the first energy at which ε₁ rises through zero with an ε₂ under 2, or under 5 if that zero is sharp. The strongest peak of energy loss can lie far higher."], "values": {"unscreened_plasma_energy_of_free_electrons_eV": 2.78, "least_unscreened_plasma_energy_over_polarisations_eV": 2.17, "polarisation_of_plasmon_and_onset": "along a", "lowest_plasmon_eV": 6.13, "interband_onset_eV": null, "reflectance_percent": {"450 nm": 49, "550 nm": 60, "633 nm": 61, "650 nm": 61}, "permittivity_at_633_nm": {"ε1": -7.2, "ε2": 20}, "interband_ε2": {"0.5 eV": 69, "0.75 eV": 51, "1 eV": 36, "1.25 eV": 30, "1.5 eV": 28, "2 eV": 19, "3 eV": 9.0, "5 eV": 4.9}, "plasmonic_quality_−ε1/ε2_at_633_nm": 0.37, "colour_CIELAB": {"L*": 81, "a*": -3, "b*": 9, "C*": 10}, "sunlight_absorbed_by_an_opaque_piece_percent": 40, "daylight_through_a_10_nm_film_percent": 27, "width_of_hyperbolic_range_eV": 0.0, "absorption_of_a_small_sphere_in_water_um2_per_um3": {"400 to 700 nm": 22, "700 to 1350 nm": 5.2}, "mean_interband_ε2_from_800_to_2500_nm": 41}, "structure": {"cell": {"a": 4.576, "b": 4.604, "c": 10.148}, "sites": [["La", "1a", 0, 0, 0], ["La", "1b", 0, 0.5, 0.5002], ["La", "1c", 0.5, 0, 0.3211], ["La", "1d", 0.5, 0.5, 0.7757], ["Cu", "1a", 0, 0, 0.6944], ["Cu", "1b", 0, 0.5, 0.2207], ["Cu", "1c", 0.5, 0, 0.5987], ["In", "1d", 0.5, 0.5, 0.0937]], "relaxed_in": "r²SCAN", "starting_structure": "a guess, made by putting other elements into a known structure and scaling its cell"}, "ground_state": {"method": "r²SCAN", "program": "our DFT code", "energy_above_hull_meV_per_atom": 62, "magnetic_order": "none"}, "repeats": [{"of": "a metal's optical spectrum", "report": ["Where the record gives no value, any figure that this repeat has for it isn't a value either.", "Optical spectrum by independent particles, in VASP with r²SCAN, on the structure that r²SCAN relaxed in our DFT code, without local fields or spin–orbit coupling. It takes from our DFT code what the highest bands add to ε₁. The free electrons' damping isn't calculated, but taken as 0.1 eV. VASP smears the transitions by 0.25 eV, against 0.1 in our DFT code, so more of the lowest ones' absorption can show at 0.5 eV.", "The free electrons' plasma energy is 2.65 eV (3.0 along a, 2.7 along b and 2.1 along c). The plasmon is given for light polarised along a, where the crystal conducts best. That polarisation's ε₁ first rises through zero at 3.24 eV, but with an ε₂ of 8.0 that is too damped to count as a plasmon. The lowest zero that is sharp, or has little loss, is the plasmon at 11.25 eV.", "The transitions between bands give a mean ε₂ of 74 at 0.5 eV, 38 at 1 eV, 19 at 2 eV, 9.2 at 3 eV and 5.1 at 5 eV. Up to 8 eV, it has a peak of 4.0 at 6.8 eV. For light polarised along a, their ε₂ is already over 1 at 0.3 eV, the lowest energy that is looked at, so no onset is given. A clear window, in which it stays under 1 just above the plasmon, is looked for only where the plasmon lies under 5 eV.", "At 633 nm (1.96 eV) the mean ε is −6.7 + 20i, so that −ε₁/ε₂ is 0.33, and a flat surface reflects 60%, as a mean over polarisations. By axis it reflects 56% along a, 60% along b and 65% along c, a contrast of 10 points by the unrounded values.", "It reflects 49% at 450 nm, 59% at 550 nm and 60% at 650 nm. In daylight that is a lightness L* of 81, with a* = −2 (red is positive and green negative) and b* = 8 (yellow is positive and blue negative), for a chroma of 9.", "An opaque piece absorbs 40% of sunlight (AM1.5G), and a free film 10 nm thick, with its ε averaged over directions, would pass 27% of daylight.", "A sphere of it in water, far smaller than the wavelength, has a cross-section for absorption, in μm² for each μm³, of 22 from 400 to 700 nm and 5.2 from 700 to 1350 nm, as means over photon energy. It has no strong, clear peak between 0.5 and 5 eV, but rises to 105 by 5 eV. The sphere's plasmon needs ε₁ near −3.5 and a small ε₂.", "From 800 to 2500 nm the transitions between bands give a mean ε₂ of 42. Within that range their ε₂ is 74 at 0.5 eV, 52 at 0.75 eV, 38 at 1 eV, 31 at 1.25 eV and 27 at 1.5 eV.", "From 3.13 eV to 4.08 eV, ε₁ is negative for one polarisation and positive for another, and that is the widest of several such stretches. But to count as hyperbolic it has to be larger in size than ε₂ in both, and no such range is 0.05 eV wide. Within that stretch it comes nearest at 3.74 eV, where ε is 1.1 + 8.5i along a, 0.47 + 8.8i along b and −4.6 + 9.2i along c.", "These values are from the mean of the spectra on several k-meshes, whose plasma energies are 2.6, 2.7 and 2.7 eV."]}], "notes_on_the_results": {"notes": ["The free electrons' plasma energy is 2.78 eV (3.2 along a, 2.9 along b and 2.2 along c). The plasmon is given for light polarised along a, where the crystal conducts best. That polarisation's ε₁ first rises through zero at 3.27 eV, but with an ε₂ of 7.6 that is too damped to count as a plasmon. The lowest zero that is sharp, or has little loss, is the plasmon at 6.13 eV. By axis, the lowest plasmons are: 6.13 eV (a zero at 3.27 eV is too damped) along a, none under 8 eV (a zero at 3.08 eV is too damped) along b and none under 8 eV (a zero at 0.14 eV is too damped) along c.", "Up to 8 eV, the mean ε₂ of the transitions between bands has a local peak of 4.3 at 6.8 eV. For light polarised along a, the ε₂ of the transitions between bands is already over 1 at 0.3 eV, the lowest energy that is looked at, so no onset is given. A clear window, in which it stays under 1 just above the plasmon, is looked for only where the plasmon lies under 5 eV.", "At 633 nm, depending on the polarisation, it reflects 56% along a, 60% along b and 66% along c, a contrast of 10 points.", "The absorption of a small sphere of it in water has no strong, clear peak between 0.5 and 5 eV, but rises to 107 μm² per μm³ by 5 eV. The sphere's plasmon needs ε₁ near −3.5 and a small ε₂.", "From 3.08 eV to 4.05 eV, ε₁ is negative for one polarisation and positive for another, and that is the widest of several such stretches. But to count as hyperbolic it has to be larger in size than ε₂ in both, and no such range is 0.05 eV wide. Within that stretch it comes nearest at 3.76 eV, where ε is 1.9 + 8.4i along a, 0.98 + 9.1i along b and −4.1 + 9.0i along c."]}, "run_times": {"this_property": ["Our DFT code, r²SCAN single point with independent-particle optics (8 atoms, 294 k-points, 147-point k-mesh for the optics, 165 bands, k·p interpolation between the k-points): 2.5 min on 4 vCPUs (Intel Xeon)."]}}